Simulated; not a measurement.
{"formula": "CdMn2TiO6", "space_group": "R3", "property": "Bader charges", "method": {"name": "r²SCAN+U (U = 1.7 eV on Mn and 1.4 eV on Ti), with Bader's analysis of the density", "program": "our DFT code", "known_error": "In our tests on over 100 crystals, our DFT code's and VASP's mean charges of an element differed by 0.01 e in the median, and by about 0.3 e at most, in perchlorates, where our DFT code's match a calculation with all the electrons."}, "notes": ["Sites are numbered by element in the order of the structure's list, and are given only where an element's atoms differ by 0.05 e or more.", "A Bader charge is not an oxidation state: in a salt it's usually smaller, and in an alloy it also counts how the atoms share the space.", "Our own script averages the atoms' charges, and gives any maximum of the density on a bond between two like atoms of a non-metal or metalloid to those atoms.", "The remaining notes are on the crystal's structure and ground state.", "In our tests on oxides, the gap in r²SCAN with a U missed measured ones by 0.5 eV on average, and was about as often too wide as too narrow.", "r²SCAN+U can choose the wrong magnetic order, or give one to a crystal that really has none."], "values": {"mean_charges_e": {"Cd": 1.34, "Mn": 1.8, "Ti": 2.36, "O": -1.22}, "charges_of_unlike_sites_e": {"Mn1": 1.98, "Mn2": 1.61}, "mean_basin_volumes_Å3": {"Cd": 13.8, "Mn": 8.2, "Ti": 7.0, "O": 12.1}}, "structure": {"cell": {"a": 5.144, "c": 14.407}, "sites": [["Cd", "3a", 0, 0, 0], ["Mn", "3a", 0, 0, 0.2126], ["Mn", "3a", 0, 0, 0.7272], ["Ti", "3a", 0, 0, 0.5211], ["O", "9b", 0.0138, 0.6998, 0.1309], ["O", "9b", 0.072, 0.3439, 0.2814]], "relaxed_in": "r²SCAN+U (U = 1.7 eV on Mn and 1.4 eV on Ti)", "starting_structure": "a calculated one from the Alexandria database"}, "ground_state": {"method": "r²SCAN+U", "program": "our DFT code", "energy_above_hull_meV_per_atom": 28, "magnetic_order": "ferromagnetic"}, "notes_on_the_results": {"notes": ["The remaining notes are on the crystal's structure and ground state.", "The gap depends on the magnetic order: on the k-points of the final runs in r²SCAN+U, an order with opposed spins at +2.7 meV per Mn has a gap about 0.4 eV wider than the given order's."]}, "run_times": {"this_property": ["Our DFT code, r²SCAN+U single point with Bader charges (10 atoms, 8×8×8 k-mesh, spin-polarised): 12 s on 16 vCPUs (AMD EPYC)."]}}